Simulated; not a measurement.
{"material": "6 layers of WSe₂, stacked as AbA BcB AbA BcB CaC AbA", "series": ["6 layers of WSe₂: the stacking changes"], "method": "Plane-wave PAW DFT in VASP, with static nuclei and a dipole correction, for a free-standing stack. It's relaxed in r²SCAN+rVV10 at 380 eV and 12×12 k-points, and again in each of rev-vdW-DF2, optB86b-vdW and LDA, on that method's own lattice. The lattice is the lone layer's. HSE06-D3(BJ) gives single points on the r²SCAN+rVV10 structures, at 350 eV and 6×6 k-points. Levels are generalised Kohn–Sham ones, on the mesh and the lines of symmetry, or for HSE06 on its mesh and at the main method's edges and valleys. Spin–orbit coupling is left out unless it's named, and starts with spin were tried in r²SCAN+rVV10. Each layer's type of structure is assumed, and it may never have been made in that form. The stacking is chosen, and keeps its threefold symmetry. It needn't be the lowest. The FFT grids are set by hand, so that compared runs share them, and VASP warns wherever one is under its accurate size.", "definitions": "A stacking's letters are its planes' sites from the bottom, with capitals for the anions and a space between layers. Two layers are parallel if the sites run the same way from the first plane of each to its second. The binding energy is against the layers alone on the same lattice, per area of one interface, and a spacing is between the facing planes of atoms. The potential's step is the electrostatic potential in the vacuum above less that below, and so is positive where the dipole points up. An electron's vacuum level is that much higher below than above. The polarisation is the dipole per area, which is ε₀ times the step. The moved electrons are those that cross the middle of a gap as the layers are put together.", "known_errors": ["Against measurements, r²SCAN+rVV10's mean absolute error, as a share of their mean, is 16% for the steps of BN's and four dichalcogenides' parallel stacks of 2 to 6 layers (chiefly Wang et al., arXiv:2108.07659, and Cao et al., arXiv:2407.20303; 14 values, mostly too low; 18% in changes between like cases, with 13 of 16 the right way; mark met); 0.3% for hexagonal layers' lattice constants, against their bulk crystals' (11 values, mostly too high; 2.2% in changes between like cases, with 53 of 53 the right way; mark met); 1.6% for the distances between layers' middles, against their bulk crystals' (13 values, mostly too high; 3.4% in changes between like cases, with 67 of 67 the right way; mark met). The marks are our own, and were set beforehand.", "r²SCAN+rVV10's steps are 10% off measured ones in bilayers and 20% in thicker stacks, for BN and dichalcogenides. It puts MoS₂'s above those of WS₂, MoSe₂ and WSe₂, where the one study of all four puts it lowest.", "The LDA has no long-range dispersion. Its binding energies in an early sample of bilayers differ from r²SCAN+rVV10's by 34% (144 cases, mostly below, and 50% at worst).", "Band edges and gaps weren't checked against measurements. These methods' gaps, HSE06's included, are usually under a free layer's quasiparticle gap."], "layers": [{"layer": "WSe₂", "structure": "trigonal prismatic (H)", "r²SCAN+rVV10": {"own_lattice_constant_A": 3.303, "strain_percent": 0.0, "size_of_its_own_step_V": 0.0}}], "each_layer_against_the_one_below": ["parallel", "parallel", "parallel", "parallel", "parallel"], "lattice_constant_A": {"r²SCAN+rVV10": 3.303, "rev-vdW-DF2": 3.299, "optB86b-vdW": 3.297, "LDA": 3.252}, "binding_energy_meV_per_A2": {"r²SCAN+rVV10": 21.92, "LDA": 12.44}, "spacings_from_the_bottom_A": {"r²SCAN+rVV10": [3.275, 3.267, 3.267, 3.267, 3.276], "rev-vdW-DF2": [3.181, 3.183, 3.185, 3.183, 3.183], "optB86b-vdW": [3.196, 3.197, 3.198, 3.197, 3.197], "LDA": [3.076, 3.086, 3.088, 3.085, 3.077]}, "potential's_step_mV": {"r²SCAN+rVV10": -145.3, "rev-vdW-DF2": -160.2, "optB86b-vdW": -152.0, "LDA": -199.3, "HSE06-D3(BJ)": -136.7}, "methods_agree_on_its_sign": "yes", "polarisation_pC_per_m": {"r²SCAN+rVV10": -1.287, "rev-vdW-DF2": -1.418, "optB86b-vdW": -1.346, "LDA": -1.765, "HSE06-D3(BJ)": -1.21}, "rise_of_the_mean_potential_at_the_atoms_from_each_layer_to_the_next_mV": {"r²SCAN+rVV10": [-38.9, 47.1, -48.2, -49.2, -54.7], "rev-vdW-DF2": [-41.0, 50.5, -52.1, -53.6, -62.2], "rev-vdW-DF2 with spin–orbit coupling": [-40.4, 49.5, -51.4, -53.1, -61.5], "optB86b-vdW": [-39.2, 47.8, -49.5, -50.8, -58.5], "LDA": [-49.7, 60.8, -63.6, -65.5, -78.3], "HSE06": [-36.0, 44.4, -45.4, -46.3, -52.2]}, "electrons_moved_up_across_each_gap_1e12_per_cm2": {"r²SCAN+rVV10": [1.37, -1.49, 1.48, 1.45, 1.49]}, "gap_eV": {"r²SCAN+rVV10": 1.206, "rev-vdW-DF2": 1.011, "rev-vdW-DF2 with spin–orbit coupling": 0.831, "optB86b-vdW": 1.04, "LDA": 0.917, "HSE06": 1.6}, "valence_and_conduction_edges_against_the_vacuum_above_eV": {"r²SCAN+rVV10": [-5.139, -3.932], "rev-vdW-DF2": [-5.166, -4.155], "rev-vdW-DF2 with spin–orbit coupling": [-5.085, -4.254], "optB86b-vdW": [-5.127, -4.086], "LDA": [-5.161, -4.244], "HSE06": [-5.309, -3.709]}, "their_places": {"r²SCAN+rVV10": ["Γ, with 1%, 4%, 12%, 29%, 40% and 14% on the layers from the bottom", "0.56 of the way from Γ to K, with 9%, 22%, 37%, 23%, 8% and 2% on the layers from the bottom"], "rev-vdW-DF2 with spin–orbit coupling": ["K, with 0%, 0%, 0%, 0%, 1% and 99% on the layers from the bottom", "0.56 of the way from Γ to K, with 10%, 21%, 38%, 22%, 8% and 1% on the layers from the bottom"], "HSE06": ["Γ, with 1%, 5%, 14%, 30%, 37% and 12% on the layers from the bottom", "0.56 of the way from Γ to K, with 9%, 22%, 36%, 23%, 8% and 2% on the layers from the bottom"]}, "r²SCAN+rVV10_structure": {"cell_A": [[2.8606, -1.6516, 0.0], [2.8606, 1.6516, 0.0], [0.0, 0.0, 51.0]], "fractional_positions": {"Se": "0.0000 0.0000 0.1435; 0.0000 0.0000 0.2089; 0.3333 0.3333 0.2731; 0.3333 0.3333 0.3385; 0.0000 0.0000 0.4026; 0.0000 0.0000 0.4680; 0.3333 0.3333 0.5320; 0.3333 0.3333 0.5974; 0.6667 0.6667 0.6615; 0.6667 0.6667 0.7269; 0.0000 0.0000 0.7911; 0.0000 0.0000 0.8565", "W": "0.3333 0.3333 0.1762; 0.6667 0.6667 0.3058; 0.3333 0.3333 0.4353; 0.6667 0.6667 0.5647; 0.0000 0.0000 0.6942; 0.3333 0.3333 0.8238"}}, "run_times": ["r²SCAN+rVV10 relaxation in VASP, 3 runs (3 atoms): 64 to 159 s each on 8 vCPUs (AMD EPYC).", "r²SCAN+rVV10 relaxation in VASP (18 atoms): 1,070 s on 16 vCPUs (AMD EPYC).", "r²SCAN+rVV10 single point and bands in VASP (18 atoms): 481 s on 32 vCPUs (AMD EPYC).", "rev-vdW-DF2 relaxation in VASP, 2 runs (3 atoms): 74 to 81 s each on 8 vCPUs (AMD EPYC).", "rev-vdW-DF2 relaxation in VASP (18 atoms): 540 s on 16 vCPUs (AMD EPYC).", "rev-vdW-DF2 single point and bands in VASP (18 atoms): 233 s on 32 vCPUs (Intel Xeon).", "rev-vdW-DF2 single point and bands with spin–orbit coupling in VASP (18 atoms): 1,363 s on 32 vCPUs (AMD EPYC).", "optB86b-vdW relaxation in VASP, 2 runs (3 atoms): 79 to 81 s each on 8 vCPUs (AMD EPYC, Intel Xeon).", "optB86b-vdW relaxation in VASP (18 atoms): 469 s on 16 vCPUs (AMD EPYC).", "optB86b-vdW single point and bands in VASP (18 atoms): 173 s on 32 vCPUs (AMD EPYC).", "LDA relaxation in VASP, 2 runs (3 atoms): 29 to 35 s each on 8 vCPUs (AMD EPYC).", "LDA relaxation in VASP (18 atoms): 952 s on 16 vCPUs (AMD EPYC).", "LDA single point and bands in VASP (18 atoms): 171 s on 32 vCPUs (AMD EPYC).", "r²SCAN+rVV10 single points with spin in VASP (18 atoms): 2,821 s on 16 vCPUs (AMD EPYC).", "r²SCAN+rVV10 single points of the layers, together and alone, in VASP (18 atoms): 976 s on 16 vCPUs (Intel Xeon).", "HSE06-D3(BJ) single point in VASP (18 atoms): 1,652 s on 32 vCPUs (Intel Xeon)."]}